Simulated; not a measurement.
{"step": "SiF* + H* → HF* + Si*", "face": "hexagonal MoSi₂(10-11)", "about": "Part of a network of reactions for the thermal atomic layer deposition of MoSi2 on itself. The slab was cut from the crystal at rev-vdW-DF2's lattice (a = 4.612, c = 6.600 Å), and is 6.8 Å thick, with its lowest 45% of atoms held and Si outermost. In rev-vdW-DF2 it had the lowest surface energy, by only 0.7%, of 24 endings of 6 low-index faces that aren't polar, each in its smallest cell, at chemical potentials midway between those of the film's equilibria with its two neighbouring solids. In rev-vdW-DF2's tests of this slab with Cl, CO and an adatom, a finer k-mesh than the energies' moved an energy of adsorption by up to 0.02 eV (1.5%), a wider cell (where the site was the same) by 0.02 eV (1.3%), and more held layers by 0.03 eV (2.0%), where the percentages are of those energies' mean size. The solid MoSi2 of a cycle's reactions is the usual form, against which this one's static energy is +0.028 eV an atom in rev-vdW-DF2. The film is taken to be this form of the crystal, though it may grow in another, or be amorphous.", "method": "Plane-wave PAW DFT in our DFT code. rev-vdW-DF2 made the structures and vibrations, from starts that learned potentials proposed, and r²SCAN+rVV10, optB88-vdW and RPBE are single points on those structures. optB88-vdW is close kin to rev-vdW-DF2, so their agreement shows little, and RPBE has no dispersion, so it binds large fragments too weakly. A star marks what is adsorbed. Each fragment is alone in its cell on a clean face, where a film that grows is crowded and rough. Energies are electronic, with no zero-point energy unless they say so. The slab is Mo18Si42, with its lowest 27 atoms held, in a cell of 1.07 nm² by 22.5 Å, with a dipole correction. Its k-mesh is 2×2 shifted for structures and 3×3 for energies, which are extrapolated from a Gaussian smearing of 0.2 eV. Each energy had a search for lower electronic states. rev-vdW-DF2's also tested for a magnet, and the other methods have spin only where it found one. Wavenumbers are with the slab held still, so by the reduced mass the stretch of a bond to one of its atoms is too low, by up to about half where that atom is much the lighter. Reactants and products are each at their lowest found, and apart, from runs that aren't among those timed here. Atoms count as bonded within 1.22 times the sum of their covalent radii plus 0.1 Å, and hollows of different stacking aren't told apart.", "search": "The learned potential PET-MAD began 18 scans and 40 guesses with the bonds half made, and refined the lowest, which it also tried at 24 other places. Another learned potential climbed from 32 copies of the lowest tops. DFT tried 3 of the lowest paths, and a lower one may exist. Moves between sites and conformers are taken to be faster than the step. One calculator jumped between all these structures, which is the likely cause of any warning on its trajectory's energy.", "known_errors": ["Against 15 barriers of small molecules on Ru, Rh, Ir and NiAl, derived from measurements (three are those of functionals that match molecular beams, one of them RPBE), the mean absolute error was 0.41 eV (46% of the mean size) in rev-vdW-DF2, 0.50 (55%) in r²SCAN+rVV10, 0.35 (39%) in optB88-vdW and 0.16 (18%) in RPBE. On average rev-vdW-DF2 put the 7 from the gas 0.56 eV (77%) too low, the 5 splittings on the surface 0.29 eV (31%) too low and the 3 recombinations 0.28 eV (22%) too high. In rev-vdW-DF2, 29 differences between them of over 0.2 eV (0.87 on average) were 58% off, and 86% had the right sign. So rev-vdW-DF2 missed our pass mark (0.2 eV and 25%, with differences under 50% off and 85% right in sign). RPBE met it. Trends between faces are barely tested. No measured case had a halogen, a precursor or a large ligand, or was on Mo or a silicide.", "A random 162 steps were searched again on PET-MAD alone, about three times as hard and from another seed. In rev-vdW-DF2 its top was over 0.1 eV lower (about 14% of a typical barrier) in 24, and that much higher in 11. Only 10 of the lower ones were converged saddles that lead to the products, and those were at most 0.5 eV lower.", "As a test of the program alone, VASP made r²SCAN+rVV10 single points on the same structures for 1099 steps of smaller fragments without spin. Its barriers differed from our DFT code's by a mean 0.004 eV (0.6% of their mean size), and by at most 0.03."], "outcome": "The top is a saddle that was converged on DFT's forces, with a negative curvature along its mode. DFT relaxations from its two sides gave the structures before and after it. Those could stop at 0.05 eV/Å, so either may be a shelf and no true minimum.", "top_above_the_reactants_eV": {"rev-vdW-DF2": 1.96, "r²SCAN+rVV10": 2.23, "optB88-vdW": 2.0, "RPBE": 2.0, "range": "0.27 eV, 13% of their mean size (0.27 eV without RPBE)"}, "reaction_energy_eV": {"rev-vdW-DF2": 1.53, "r²SCAN+rVV10": 1.7, "optB88-vdW": 1.56, "RPBE": 1.34, "range": "0.36 eV, 23% of their mean size (0.17 eV without RPBE)", "signs": "agree"}, "rates": {"about": "By transition-state theory, at kT/h over the highest in free energy of the top and the two sides, with no tunnelling, diffusion or count of equivalent paths. Where two fragments meet, a constant is per site, and is to be multiplied by both coverages. The adsorbate's atoms vibrate harmonically on a rigid slab, with imaginary modes and those under 50 cm⁻¹ raised to that, which understates the entropy of what is loosely bound.", "°C": [200, 300, 400], "forward": {"rev-vdW-DF2_zero_point_change_to_the_top_eV": -0.1, "rev-vdW-DF2_prefactor_over_the_top_at_300_°C_per_s": "8.3e+12", "log10_rate_constant_per_s": {"rev-vdW-DF2": [-7.0, -3.5, -1.0], "r²SCAN+rVV10": [-9.9, -5.8, -3.0], "optB88-vdW": [-7.5, -3.8, -1.3], "RPBE": [-7.5, -3.8, -1.3], "range": [2.9, 2.3, 2.0], "range_without_RPBE": [2.9, 2.3, 2.0]}}, "backward": {"rev-vdW-DF2_zero_point_change_to_the_top_eV": -0.13, "rev-vdW-DF2_prefactor_over_the_top_at_300_°C_per_s": "2.3e+11", "log10_rate_constant_per_s": {"rev-vdW-DF2": [8.2, 8.7, 9.1], "r²SCAN+rVV10": [7.2, 7.9, 8.4], "optB88-vdW": [8.1, 8.6, 9.0], "RPBE": [5.7, 6.7, 7.4], "range": [2.5, 2.0, 1.7], "range_without_RPBE": [1.0, 0.8, 0.7]}}}, "in_rev-vdW-DF2": {"apart": {"SiF*": "Si to 2 Mo and 3 Si", "H*": "H to 1 Mo and 1 Si", "HF*": "no bond to the slab", "Si*": "Si to 1 Mo and 4 Si"}, "along_the_path": {"before": {"eV_against_the_top_on_the_structures_mesh": -1.69, "parting_F1–Si2_Å": 1.62, "forming_F1–H3_Å": 4.08, "bonded": "Si to 1 Mo and 4 Si; H to 1 Mo and 1 Si"}, "top": {"eV_against_the_top_on_the_structures_mesh": 0.0, "parting_F1–Si2_Å": 2.0, "forming_F1–H3_Å": 1.18, "bonded": "Si to 1 Mo and 3 Si"}, "after": {"eV_against_the_top_on_the_structures_mesh": -0.45, "parting_F1–Si2_Å": 3.12, "forming_F1–H3_Å": 0.95, "bonded": "Si to 1 Mo and 4 Si"}}, "at_the_top": {"bonds_to_the_slab_Å": {"Si2–Si(s)": [2.37, 2.46, 2.81], "Si2–Mo(s)": [2.81]}, "own_bonds_Å": {"F1–Si2": 2.0, "F1–H3": 1.18}, "bader_charge_e": -0.09, "bader_charges_e": {"F1": -0.77, "Si2": 0.36, "H3": 0.31}, "work_function_eV": {"clean": 5.07, "with_it": 5.14}, "d_band_centre_of_the_bonded_atoms_when_clean_eV": -0.28, "largest_move_of_a_slab_atom_Å": 0.26, "wavenumbers_cm-1": "849i 119 141 200 241 322 484 626 904", "structure_Å": "F1 0.00 0.00 1.59; Si2 0.70 -1.74 0.91; H3 -0.72 0.55 0.84; Mo(s) 1.07 -0.95 -1.76; Si(s) 1.95 -3.33 -1.04; Si(s) -1.10 -2.21 -0.56; Si(s) 2.92 -1.07 0.11"}}, "run_times": ["a search for a fragment's poses with the learned potential PET-MAD (62 atoms): 108 s on 16 vCPUs (AMD EPYC).", "a search for a step's saddles with the learned potential PET-MAD (63 atoms): 1,726 s on 16 vCPUs (Intel Xeon).", "rev-vdW-DF2 search for a saddle and its ends in our DFT code, with the learned potential PET-MAD choosing the steps (63 atoms): 486 s on 16 vCPUs (Intel Xeon).", "rev-vdW-DF2 relaxation of a slab in our DFT code (60 atoms): 35 s on 16 vCPUs (Intel Xeon).", "rev-vdW-DF2 single point on a slab in our DFT code, with a search for lower electronic states, 3 runs (60 to 63 atoms): 17 to 202 s each on 16 vCPUs (AMD EPYC).", "r²SCAN+rVV10 single point on a slab in our DFT code, with a search for lower electronic states, 2 runs (60 to 63 atoms): 59 to 61 s each on 16 vCPUs (AMD EPYC).", "optB88-vdW single point on a slab in our DFT code, with a search for lower electronic states, 2 runs (60 to 63 atoms): 24 to 101 s each on 16 vCPUs (AMD EPYC, Intel Xeon).", "RPBE single point on a slab in our DFT code, with a search for lower electronic states, 2 runs (60 to 63 atoms): 34 to 54 s each on 16 vCPUs (Intel Xeon).", "searches for saddles and their ends with a learned potential, and not DFT (63 atoms): 39 s on one shared H100.", "rev-vdW-DF2 force constants of an adsorbate by finite differences in our DFT code (63 atoms): 149 s on 16 vCPUs (AMD EPYC)."]}